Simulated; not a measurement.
{"formula": "La6SiAs2Se3", "space_group": "C2/m", "property": "Bader charges", "method": {"name": "r²SCAN+rVV10, with Bader's analysis of the density", "program": "our DFT code", "known_error": "In our tests on over 100 crystals, our DFT code's and VASP's mean charges of an element differed by 0.01 e in the median, and by about 0.3 e at most, in perchlorates, where our DFT code's match a calculation with all the electrons."}, "notes": ["Sites are numbered by element in the order of the structure's list, and are given only where an element's atoms differ by 0.05 e or more.", "A Bader charge is not an oxidation state: in a salt it's usually smaller, and in an alloy it also counts how the atoms share the space.", "Our own script averages the atoms' charges, and gives any maximum of the density on a bond between two like atoms of a non-metal or metalloid to those atoms.", "Electrons between the atoms, as in an electride, count as an atom's unless the density has a maximum there."], "values": {"mean_charges_e": {"La": 1.61, "Si": -1.9, "As": -1.76, "Se": -1.42}, "charges_of_unlike_sites_e": {"La1": 1.61, "La2": 1.65, "La3": 1.58}, "mean_basin_volumes_Å3": {"La": 23.4, "Si": 35.6, "As": 35.0, "Se": 34.3}}, "structure": {"cell": {"a": 18.957, "b": 4.342, "c": 8.707, "beta": 103.4}, "sites": [["La", "4i", 0.1631, 0, 0.0864], ["La", "4i", 0.1682, 0, 0.5783], ["La", "4i", 0.4986, 0, 0.7576], ["Si", "2a", 0, 0, 0], ["As", "4i", 0.3324, 0, 0.665], ["Se", "2c", 0, 0, 0.5], ["Se", "4i", 0.3324, 0, 0.1677]], "relaxed_in": "r²SCAN+rVV10", "starting_structure": "a calculated one from the Alexandria database"}, "ground_state": {"method": "r²SCAN+rVV10", "program": "our DFT code", "energy_above_hull_meV_per_atom": 7, "magnetic_order": "none"}, "run_times": {"this_property": ["Our DFT code, r²SCAN+rVV10 single point with Bader charges (12 atoms, 288 k-points): 32 s on 16 vCPUs (AMD EPYC)."]}}